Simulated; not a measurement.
{"formula": "Hf3GeC", "space_group": "Cmcm", "property": "optical response and colour of a metal", "method": {"name": "r²SCAN", "program": "dft", "known_error": "In our tests on 21 metals, its reflectance near 633 nm missed the measured one by 4 percentage points in the median, but by 19 to 28 in copper, TiN and AuAl₂, and in an earlier test by 38 in VN."}, "notes": ["The spectrum is that of independent particles, without local fields or spin–orbit coupling. The free electrons' damping isn't calculated, but taken as 0.1 eV. The transitions between bands are smeared by 0.1 eV, and their lifetimes, which would smooth peaks and dips, are left out.", "A reflectance is a flat surface's at normal incidence, and the colour is that of its mirror reflection in daylight. They and ε are means over polarisations. The film is free-standing and has that mean ε, and the sunlight is AM1.5G. The sphere is far smaller than the wavelength, and a value for a range is a mean over photon energy.", "The lowest plasmon is taken as the first energy at which ε₁ rises through zero with an ε₂ under 2, or under 5 if that zero is sharp. The strongest peak of energy loss can lie far higher. Over 8 eV ε₁ often grazes zero, so the plasmon can be many eV wide, and another zero could have counted. Its energy hasn't been tested against measurement."], "values": {"unscreened_plasma_energy_of_free_electrons_eV": 4.1, "least_unscreened_plasma_energy_over_polarisations_eV": 3.26, "polarisation_of_plasmon_and_onset": "along a", "lowest_plasmon_eV": 19.11, "interband_onset_eV": null, "reflectance_percent": {"450 nm": 42, "550 nm": 42, "633 nm": 43, "650 nm": 44}, "permittivity_at_633_nm": {"ε1": 4.4, "ε2": 14}, "interband_ε2": {"0.5 eV": 38, "0.75 eV": 22, "1 eV": 14, "1.25 eV": 16, "1.5 eV": 17, "2 eV": 13, "3 eV": 14, "5 eV": 9.4}, "colour_CIELAB": {"L*": 71, "a*": 0, "b*": 0, "C*": 0}, "sunlight_absorbed_by_an_opaque_piece_percent": 50, "daylight_through_a_10_nm_film_percent": 32, "width_of_hyperbolic_range_eV": 0.0, "absorption_of_a_small_sphere_in_water_um2_per_um3": {"400 to 700 nm": 14, "700 to 1350 nm": 7.1}, "mean_interband_ε2_from_800_to_2500_nm": 20}, "structure": {"cell": {"a": 3.455, "b": 11.098, "c": 8.708}, "sites": [["Hf", "4c", 0, 0.0552, 0.25], ["Hf", "8f", 0, 0.3699, 0.0509], ["Ge", "4c", 0, 0.7484, 0.25], ["C", "4a", 0, 0, 0]], "relaxed_in": "r²SCAN", "starting_structure": "a calculated one from the Alexandria database"}, "ground_state": {"method": "r²SCAN", "program": "dft", "energy_above_hull_meV_per_atom": 6, "magnetic_order": "none"}, "notes_on_the_results": {"notes": ["The free electrons' plasma energy is 4.10 eV (5.4 along a, 3.3 along b and 3.3 along c). The plasmon is given for light polarised along a, where the crystal conducts best. That polarisation's ε₁ first rises through zero at 1.38 eV, but with an ε₂ of 12 that is too damped to count as a plasmon. The lowest zero that is sharp, or has little loss, is the plasmon at 19.11 eV.", "For light polarised along a, the ε₂ of the transitions between bands is already over 1 at 0.3 eV, the lowest energy that is looked at, so no onset is given. A clear window, in which it stays under 1 just above the plasmon, is looked for only where the plasmon lies under 5 eV.", "The absorption of a small sphere of it in water has no strong, clear peak between 0.5 and 5 eV, but rises to 46 μm² per μm³ by 5 eV. The sphere's plasmon needs ε₁ near −3.5 and a small ε₂.", "From 5.67 eV to 6.76 eV, ε₁ is negative for one polarisation and positive for another, and that is the widest of several such stretches. But to count as hyperbolic it has to be larger in size than ε₂ in both, and no such range is 0.05 eV wide. Within that stretch it comes nearest at 5.92 eV, where ε is 0.90 + 8.0i along a, −1.1 + 9.1i along b and 1.9 + 9.1i along c."]}, "run_times": {"this_property": ["r²SCAN single point with independent-particle optics (10 atoms, 432 k-points, 216-point k-mesh for the optics, 178 bands, k·p interpolation between the k-points): 2.3 min on 4 vCPUs (AMD EPYC)."]}}